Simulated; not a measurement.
{"formula": "NaAcNbN3", "space_group": "C2/c", "property": "spin–orbit splittings at the band edges", "method": {"name": "r²SCAN with spin–orbit coupling", "program": "dft", "known_error": "In our tests on 11 semiconductors with no atom heavier than tellurium, r²SCAN's split-off energies were typically 5% under the measured ones (in Carrier and Wei, arXiv:cond-mat/0403409), while its gaps are usually too narrow, and its spin splittings have had only one test against measurement (Sakano et al., arXiv:1205.3005)."}, "notes": ["The bands, and so the gap, were made self-consistent with spin–orbit coupling, with no atom moved.", "The crystal has an inversion, which with time reversal keeps every level twofold, so no band's spins are split.", "Coordinates of k are in the reciprocal axes of the conventional cell.", "The remaining notes are on the crystal's structure and ground state.", "The gap in r²SCAN is typically 20 to 30% too narrow, by our tests."], "structure": {"cell": {"a": 5.778, "b": 11.418, "c": 5.626, "beta": 102.73}, "sites": [["Na", "4e", 0, 0.0663, 0.25], ["Ac", "4e", 0, 0.7556, 0.25], ["Nb", "4e", 0, 0.4511, 0.25], ["N", "4e", 0, 0.2763, 0.25], ["N", "8f", 0.209, 0.4435, 0.9819]], "relaxed_in": "r²SCAN", "starting_structure": "a calculated one from the Alexandria database"}, "values": {"r²SCAN_gap_without_the_coupling_eV": 1.19, "r²SCAN_gap_with_the_coupling_eV": 1.21, "valence_top_at": "Γ", "conduction_bottom_at": "zone-boundary point k = (0, 1, 0)", "valence_spin_splitting_meV": 0, "valence_spin_splitting_coefficient_α_eV_Å": 0, "conduction_spin_splitting_meV": 0, "conduction_spin_splitting_coefficient_α_eV_Å": 0}, "ground_state": {"method": "r²SCAN", "program": "dft", "energy_above_hull_meV_per_atom": 7, "magnetic_order": "none"}, "notes_on_the_results": {"notes": ["Without the coupling, neither edge is a threefold level that lies clear of the other bands, so no split-off energy is given."]}, "run_times": {"this_property": ["r²SCAN+SOC single point with band energies (12 atoms, 60 k-points, with a search for the band edges over many further k-points): 2.9 min on 16 vCPUs (Intel Xeon)."]}}